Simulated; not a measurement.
{"formula": "Fe9(PO4)8", "space_group": "P-1", "property": "orbital make-up of the electronic states", "method": {"name": "r²SCAN+U (U = 2.5 eV on Fe), with Löwdin's projections of the states", "program": "our DFT code", "known_error": "In our tests on eleven compounds of Cr to Ni, VASP's U, which acts on other orbitals than our DFT code's, gave the d states 1 to 9 points more of the valence edge, in one made the lowest empty state another band's, and moved the d states' centre up by up to 0.4 eV and the anion's p down by up to 0.6 in the five where those were compared, while another choice of orbitals often changes a share by 10 to 60% of itself."}, "notes": ["Our DFT code projects the states on free atoms' orbitals, made orthogonal by Löwdin's method, and our own script averages over energy, so counts and shares are approximate.", "A shell's centre is the mean energy of the middle 80% of its filled states, over all its element's atoms, and its marks are the means around their 10% and 90% points. Its count includes its share of the bonds, so a formally empty shell has one too.", "What a shell has below the lowest energy that is counted, as in the 2s bands of N, O and F, is left out, so its count can be short.", "Energies are from the valence-band top, and states are counted down to −12 eV. A shell may have gaps between its marks, so its centre is a mean and needn't be a level. Weight in a distant band can pull a mark far out, and the centre too.", "The U lowers the filled states of the shell that it acts on and raises the empty ones, so these figures depend on its size.", "The shares of the highest filled and the lowest empty state are means over any states that are degenerate with them. Those within 0.3 eV can differ, since a flatter band nearby can outweigh that state.", "The rest of the states lies in shells that aren't named, such as most elements' outer s, or in no orbital, as between the atoms. Most metals' empty p shells aren't projected on, so their neighbours' counts and shares take in part of that weight.", "The remaining notes are on the crystal's structure and ground state.", "In our tests on oxides, the gap in r²SCAN with a U missed measured ones by 0.5 eV on average, and was about as often too wide as too narrow.", "r²SCAN+U can choose the wrong magnetic order, or give one to a crystal that really has none."], "caution": "The crystal's structure or ground state is in some doubt; see the notes after the results.", "structure": {"cell": {"a": 8.732, "b": 8.794, "c": 9.608, "alpha": 112.72, "beta": 104.91, "gamma": 98.99}, "sites": [["Fe", "1a", 0, 0, 0], ["Fe", "1e", 0.5, 0.5, 0], ["Fe", "1f", 0.5, 0, 0.5], ["Fe", "2i", 0.164, 0.7877, 0.5169], ["Fe", "2i", 0.2086, 0.3594, 0.4198], ["Fe", "2i", 0.3157, 0.7762, 0.0727], ["P", "2i", 0.1358, 0.5465, 0.6952], ["P", "2i", 0.1622, 0.949, 0.2635], ["P", "2i", 0.3132, 0.1087, 0.8866], ["P", "2i", 0.4287, 0.6223, 0.3438], ["O", "2i", 0.0096, 0.3855, 0.2846], ["O", "2i", 0.0732, 0.3494, 0.5749], ["O", "2i", 0.0952, 0.8124, 0.0841], ["O", "2i", 0.1193, 0.1132, 0.2675], ["O", "2i", 0.1026, 0.893, 0.3741], ["O", "2i", 0.2572, 0.5839, 0.8587], ["O", "2i", 0.2257, 0.6167, 0.6017], ["O", "2i", 0.2223, 0.0375, 0.9739], ["O", "2i", 0.2286, -0.0111, 0.7019], ["O", "2i", 0.3174, 0.2936, 0.9224], ["O", "2i", 0.3517, 0.975, 0.2992], ["O", "2i", 0.3416, 0.4472, 0.3215], ["O", "2i", 0.3607, 0.763, 0.4479], ["O", "2i", 0.3851, 0.3281, 0.5719], ["O", "2i", 0.3941, 0.633, 0.1808], ["O", "2i", 0.506, 0.9001, 0.0713]], "relaxed_in": "r²SCAN+U (U = 2.5 eV on Fe)", "starting_structure": "a calculated one from the Materials Project"}, "values": {"filled_shells": {"Fe 3d": {"electrons_per_atom": 5.8, "centre_eV": -5.96, "lower_mark_eV": -8.8, "upper_mark_eV": -1.8}, "P 3p": {"electrons_per_atom": 1.0, "centre_eV": -6.64, "lower_mark_eV": -8.6, "upper_mark_eV": -3.8}, "O 2p": {"electrons_per_atom": 5.1, "centre_eV": -4.5, "lower_mark_eV": -8.3, "upper_mark_eV": -2.0}}, "shares_within_0.3_eV_of_the_valence_band_top_percent": {"Fe 3d": 96, "O 2p": 3, "the rest": 2}, "shares_within_0.3_eV_of_the_conduction_band_bottom_percent": {"Fe 3d": 89, "O 2p": 9, "P 3p": 1, "the rest": 1}, "shares_of_the_highest_filled_state_percent": {"Fe 3d": 96, "O 2p": 3, "the rest": 2}, "shares_of_the_lowest_empty_state_percent": {"Fe 3d": 92, "O 2p": 6, "P 3p": 1, "the rest": 1}, "other_spins_edge_below_the_valence_band_top_eV": 0.4, "other_spins_edge_above_the_conduction_band_bottom_eV": 0.06, "top_and_bottom_have_opposite_spins": true}, "ground_state": {"method": "r²SCAN+U", "program": "our DFT code", "energy_above_hull_meV_per_atom": 78, "magnetic_order": "ferrimagnetic"}, "notes_on_the_results": {"notes": ["The remaining notes are on the crystal's structure and ground state.", "The crystal's relaxation moved far from the starting structure.", "The electrons with a U may settle in several states, and this is the lowest that a search found in this cell."]}, "run_times": {"this_property": ["Our DFT code, r²SCAN+U single point with density of states (49 atoms, 36 k-points, 7×7×7 k-mesh for the density of states, spin-polarised): 11 min on 16 vCPUs (Intel Xeon)."]}}